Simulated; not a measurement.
{"formula": "C10H18N2O7", "space_group": "Pc", "property": "surface energy and band edges", "of": {"face": "(0 0 1)", "terminations": ["O, with O at 0.09 Å and C at 0.61 Å beneath it as cut", "H, with H at 0.11 Å and 3 H at 0.77 Å beneath it as cut"]}, "method": {"name": "r²SCAN+rVV10 on a slab", "program": "dft"}, "notes": ["The cut isn't flat, but goes round some atoms.", "The cut breaks no bond between nearest neighbours.", "The slab's two sides differ, so its energy and stress are their means, and any pair of numbers is in the order of the terminations.", "The slab is bare and stoichiometric. A learned potential (PET-OMat) chose its cut.", "The remaining notes are on the crystal's structure and ground state.", "The gap in r²SCAN+rVV10 is typically 20 to 30% too narrow, by our tests."], "caution": "Some of these results are doubtful; see the notes after them.", "values": {"mean_surface_energy_J_per_m2": null, "ionisation_energy_eV": null, "electron_affinity_eV": null}, "structure": {"cell": {"a": 7.043, "b": 8.059, "c": 10.266, "beta": 105.71}, "sites": [["C", "2a", 0, 0.0201, 0], ["C", "2a", 0.0964, 0.1317, 0.9198], ["C", "2a", 0.2493, 0.4444, 0.1336], ["C", "2a", 0.2821, 0.3743, 0.2753], ["C", "2a", 0.4901, 0.0973, 0.7612], ["C", "2a", 0.516, 0.2171, 0.4533], ["C", "2a", 0.6304, 0.4606, 0.3422], ["C", "2a", 0.6625, 0.1207, 0.8877], ["C", "2a", 0.7229, 0.152, 0.509], ["C", "2a", 0.7851, 0.4278, 0.2666], ["H", "2a", 0.0358, 0.2576, 0.91], ["H", "2a", 0.0817, 0.0963, 0.5235], ["H", "2a", 0.1575, 0.1217, 0.748], ["H", "2a", 0.1841, 0.268, 0.2721], ["H", "2a", 0.252, 0.1407, 0.9763], ["H", "2a", 0.2522, 0.4659, 0.3457], ["H", "2a", 0.4065, 0.1181, 0.4301], ["H", "2a", 0.4816, 0.2972, 0.5295], ["H", "2a", 0.5169, 0.2351, 0.2554], ["H", "2a", 0.5453, 0.4292, 0.8023], ["H", "2a", 0.6121, 0.1566, 0.9754], ["H", "2a", 0.7008, 0.4813, 0.4495], ["H", "2a", 0.7321, 0.0913, 0.6051], ["H", "2a", 0.7519, 0.2214, 0.8648], ["H", "2a", 0.7993, 0.0892, 0.3356], ["H", "2a", 0.8312, 0.2516, 0.5279], ["H", "2a", 0.9914, 0.0786, 0.0939], ["H", "2a", 0.9904, 0.4761, 0.6514], ["O", "2a", 0.0713, 0.0588, 0.7908], ["O", "2a", 0.0776, 0.4871, 0.5817], ["O", "2a", 0.3748, 0.4311, 0.0723], ["O", "2a", 0.3717, 0.2167, 0.7345], ["O", "2a", 0.4829, 0.0324, 0.1924], ["O", "2a", 0.8283, 0.2822, 0.2457], ["O", "2a", 0.8592, 0.4421, 0.7308], ["N", "2a", 0.4903, 0.3178, 0.3271], ["N", "2a", 0.7927, 0.0273, 0.4235]], "relaxed_in": "r²SCAN+rVV10", "starting_structure": "a measured one from the Crystallography Open Database", "slab": {"atoms": 222, "thickness_A": 29.6, "surface_cell": {"a": 7.04, "b": 8.06, "gamma": 90.0}}}, "ground_state": {"method": "r²SCAN+rVV10", "program": "dft", "energy_above_hull_meV_per_atom": 168, "magnetic_order": "none"}, "notes_on_the_results": {"notes": ["Those differ slightly, which adds to the error of any difference between the runs, and can by itself fail a check.", "As cut, the slab has an electric field inside, from a polar cut or from charge that passes between its sides, and it wasn't relaxed. Another termination of this face needn't have one. Such a field tilts a slab's levels, and makes its energy depend on its thickness. So its figures are unreliable, and none is given as a value."], "on_the_method": {"known_error": "None applies, since it gives no value."}}, "run_times": {"this_property": ["The learned potential PET-OMat, first guess at the structure, which DFT may not use (74 atoms): 50 s on 4 vCPUs (AMD EPYC).", "The learned potential PET-OMat, screening and relaxations of candidate slabs, 8 runs: from 10 s (at most 128 atoms) to 11 min (at most 200 atoms, 6 faces) on 16 vCPUs, summing to 32 min.", "r²SCAN+rVV10 relaxation in a fixed cell, 4 runs (6 k-points, cell with vacuum): from 62 s (148 atoms, 10 steps) to 2.2 min (222 atoms, 16 steps) on 16 vCPUs (AMD EPYC), summing to 6.9 min.", "r²SCAN+rVV10 single point, 15 runs: from 10 s (74 atoms, 18 k-points) to 9.4 min (222 atoms, 56 k-points, cell with vacuum) on 16 vCPUs (AMD EPYC), summing to 20 min.", "r²SCAN+rVV10 single point with band energies, 4 runs: from 9 s (74 atoms, 12 k-points, bands at 1 k-point) to 1.9 min (222 atoms, 6 k-points, bands at 17 k-points, cell with vacuum) on 16 vCPUs (AMD EPYC), summing to 3.9 min.", "HSE06 single point with band energies (74 atoms, 12 k-points, bands at 2 k-points): 39 s on 16 vCPUs (AMD EPYC).", "HSE06 single point, 2 runs (148 atoms, 4 k-points, cell with vacuum): 79 s to 1.7 min each on 16 vCPUs (AMD EPYC).", "r²SCAN+rVV10 single point (222 atoms, 6 k-points, cell with vacuum): 7.6 min on 16 vCPUs (AMD EPYC).", "r²SCAN+rVV10 single point (222 atoms, 40 k-points, cell with vacuum): 22 min on 32 vCPUs (AMD EPYC).", "Together these used 32 vCPU-hours.", "These runs were for 5 cuts of its faces together."]}}